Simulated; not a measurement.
{"formula": "VFeCoGe", "space_group": "F-43m", "property": "magnetic moments under pressure", "method": {"name": "r²SCAN, from cells of slightly less and more volume with the shape and atoms relaxed, at 0 K", "program": "dft", "known_error": "In our tests of r²SCAN on three strongly magnetic metals, the net moment's fall with pressure was within 12% of the measured one in two of them, but three times too small in YFe₂, and in 29 crystals whose d ln m/d ln V was 1 or more, another meta-GGA found no magnetic order in half, and typically differed by a factor of two in the rest."}, "notes": ["The remaining notes are on the crystal's structure and ground state.", "r²SCAN puts the magnetic metals Cr, Fe and Co too low in energy beside many of their compounds, so one that has been made can seem unstable, most of all where that element is among its competing phases.", "r²SCAN can give a metal moments that are too large, or that the real one lacks, and can choose the wrong order."], "values": {"log_moment_slope_with_log_volume": 3.38, "hydrostatic_bulk_modulus_GPa": 215}, "structure": {"cell": {"a": 5.714}, "sites": [["V", "4a", 0, 0, 0], ["Fe", "4c", 0.25, 0.25, 0.25], ["Co", "4d", 0.75, 0.75, 0.75], ["Ge", "4b", 0.5, 0.5, 0.5]], "relaxed_in": "r²SCAN", "starting_structure": "a calculated one from the Materials Project"}, "ground_state": {"method": "r²SCAN", "program": "dft", "energy_above_hull_meV_per_atom": 112, "magnetic_order": "ferromagnetic"}, "notes_on_the_results": {"notes": ["With 2% less and more volume (steps of 0.02 in ln V), and the shape and atoms relaxed, in the same magnetic order, the pressure changes by +4.55 and −4.04 GPa, which is a bulk modulus of 215 GPa.", "The integral of the spin density's size, which is 0.69 μB per atom, changes by −5.83% when squeezed and by +7.70% when stretched, so d ln m/d ln V is 3.38. The net moment changes by −0.001 and +0.003 μB per formula unit."]}, "run_times": {"this_property": ["r²SCAN relaxation in a fixed cell, 3 runs (4 atoms, 17×17×17 k-mesh, spin-polarised, 1 step): 10 to 15 s each on 16 vCPUs (AMD EPYC), summing to 39 s."]}}